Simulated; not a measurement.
{"guest": "Ga", "face": "Al₃Ta(110)", "about": "Ga in place of Al, from the face inwards. That bears on whether it gathers at the face of a growing film of Al3Ta, or is buried in it. The face was cut from the crystal with a = 3.85, c = 8.55 Å, with Al outermost.", "method": "Plane-wave PAW DFT in VASP 6.6.1, with its usual datasets at 450 eV. rev-vdW-DF2 made the structures, from the proposals of the learned potential PET-MAD. RPBE, BEEF-vdW and r²SCAN+rVV10 are single points on those, with all lengths scaled to each one's own lattice. The face is an ideal one, in a small cell with no other defect, and energies are electronic unless they say otherwise. The slab is Al42Ta12, 10.8 Å thick with its lowest 18 atoms held, in a cell of 0.70 nm² by 24.4 Å. Its k-mesh is 3×3 for structures and 4×4 shifted for energies, which are extrapolated from a Gaussian smearing of 0.2 eV, and have a dipole correction. The slab's runs have no spin, and each state was tested for a magnet from one start in rev-vdW-DF2. Against rev-vdW-DF2's, lengths are +0.9% in RPBE, +0.2% in BEEF-vdW, -0.5% in r²SCAN+rVV10. The guest is counted from GaH3 less 3/2 H2, in the gas, and the atom that it replaces from solid Al, which needn't be in equilibrium with this compound.", "search": "One Al atom was replaced in each of 4 of its planes, which belong to 2 unlike sublattices. Energies are compared within each. At each site, PET-MAD relaxed 32 starts up to 1.5 Å off the site, and DFT the lowest one or two that stayed within 2.4 Å of it and left the other atoms on theirs. Any structure in which whole planes of the film had slid was set aside, even if lower, since these values are for the unfaulted film. The guest may be lower between the atoms, on top of the face, or where a neighbour has filled the site, none of which is sought here, and nor is any barrier.", "known_errors": ["Our check against measurements, mostly quoted ones, had only lone atoms in pure metals, with no halogen and only two on a lattice site. It added the interstitials' zero-point energies. For the deepest H's energy against the enthalpy of solution in the bulk, in 14 cases (H), rev-vdW-DF2 was off by a mean 0.11 eV (24% of their mean size), and by 21% in the changes between them, which met our mark. The first figure is 42% in RPBE, 52% in BEEF-vdW and 23% in r²SCAN+rVV10. For the face's state against the deepest, beside the enthalpy of segregation, in 15 cases (C, S, Si and H), rev-vdW-DF2 was off by a mean 0.29 eV (23% of their mean size), and by 56% in the changes between them, which missed our mark. The first figure is 25% in RPBE, 25% in BEEF-vdW and 30% in r²SCAN+rVV10. Those on a lattice site were off by 0.70 eV (50%) and 0.75 eV (79%), against measurements that we had marked beforehand as weak.", "In random samples, the differences between a case's states and tops moved by a mean 0.01 eV (1% of their mean size) and at most 0.10 eV, in 174 cases, with two more k-points each way in rev-vdW-DF2. Lone atoms' formation energies then moved by a mean 0.01 eV (1% of their mean size) and at most 0.14 eV, in 171 cases. The Bader charges' grid wasn't tested.", "Our DFT code, a second code with its own datasets, differed on the energies between states and tops by a mean 0.02 eV (1% of their mean size) and at most 0.14 eV, in 122 cases, and in r²SCAN+rVV10 by a mean 0.02 eV (1% of their mean size) and at most 0.15 eV, in 122 cases. It didn't repeat the formation energies.", "On lattice sites, a larger slab moved those differences in rev-vdW-DF2 by a mean 0.11 eV (13% of their mean size) and at most 0.53 eV, in 18 cases, and the formation energies by a mean 0.09 eV (5% of their mean size) and at most 0.59 eV, in 20 cases.", "Between the atoms, a larger slab moved those differences in rev-vdW-DF2 by a mean 0.08 eV (4% of their mean size) and at most 0.37 eV, in 9 cases, and the formation energies by a mean 0.05 eV (4% of their mean size) and at most 0.20 eV, in 9 cases.", "With three times the starts, on the same potential, 1 of 119 states and 1 of 15 tops were new or over 0.05 eV lower."], "sites": [{"site_under_the_outermost_atoms_Å": 0.0, "sublattice": "A", "the_guest_lies": "in the site", "formation_energy_eV": {"rev-vdW-DF2": -1.64, "RPBE": -1.33, "BEEF-vdW": -1.52, "r²SCAN+rVV10": -1.72, "range": "0.39 eV, 25% of their mean size", "signs": "agree"}, "energy_over_that_at_5.3_Å_eV": {"rev-vdW-DF2": -0.35, "RPBE": -0.41, "BEEF-vdW": -0.44, "r²SCAN+rVV10": -0.37, "range": "0.09 eV, 23% of their mean size", "signs": "agree"}, "in_rev-vdW-DF2": {"move_off_the_site_Å": 0.04, "height_over_the_clean_face's_outermost_atoms_Å": -0.04, "nearest_neighbours_Å": {"Al": [2.61, 2.71, 2.71, 2.73, 2.73], "Ta": [2.81, 2.81]}, "bader_charge_e": -0.85, "largest_move_of_a_film_atom_Å": 0.02, "it_and_its_neighbours_Å": "Ga 0.00 0.00 -0.04; Al 0.00 0.00 -2.65; Al 0.01 2.71 -0.01; Al 0.00 -2.71 -0.01; Al -2.14 -1.36 -1.05; Al 2.14 1.36 -1.05; Ta -2.13 1.36 -1.26; Ta 2.13 -1.36 -1.26"}}, {"site_under_the_outermost_atoms_Å": 1.1, "sublattice": "B", "the_guest_lies": "in the site", "formation_energy_eV": {"rev-vdW-DF2": -1.44, "RPBE": -1.09, "BEEF-vdW": -1.27, "r²SCAN+rVV10": -1.49, "range": "0.40 eV, 30% of their mean size", "signs": "agree"}, "energy_over_that_at_4.0_Å_eV": {"rev-vdW-DF2": 0.0, "RPBE": -0.03, "BEEF-vdW": -0.04, "r²SCAN+rVV10": 0.01, "range": "0.05 eV, of values near zero", "signs": "too near zero to tell"}, "in_rev-vdW-DF2": {"move_off_the_site_Å": 0.1, "height_over_the_clean_face's_outermost_atoms_Å": -0.95, "nearest_neighbours_Å": {"Al": [2.72, 2.72, 2.72, 2.72, 3.05, 3.05, 3.05, 3.05], "Ta": [2.72, 2.72, 3.02]}, "bader_charge_e": -0.65, "largest_move_of_a_film_atom_Å": 0.02, "it_and_its_neighbours_Å": "Ga 0.00 0.00 -0.95; Al -2.16 -1.36 -0.01; Al 2.16 -1.36 -0.01; Al -2.16 1.36 -0.01; Al 2.16 1.36 -0.01; Ta 0.00 2.70 -1.26; Ta 0.00 -2.70 -1.26; Ta 0.00 0.00 -3.97; Al 2.14 -1.36 -2.65; Al 2.14 1.36 -2.65; Al -2.14 1.36 -2.65; Al -2.14 -1.36 -2.65"}}, {"site_under_the_outermost_atoms_Å": 4.0, "sublattice": "B", "the_guest_lies": "in the site", "formation_energy_eV": {"rev-vdW-DF2": -1.44, "RPBE": -1.06, "BEEF-vdW": -1.23, "r²SCAN+rVV10": -1.5, "range": "0.44 eV, 34% of their mean size", "signs": "agree"}, "in_rev-vdW-DF2": {"move_off_the_site_Å": 0.0, "height_over_the_clean_face's_outermost_atoms_Å": -3.97, "nearest_neighbours_Å": {"Ta": [2.69, 2.7, 2.71, 2.71], "Al": [2.87, 2.87, 2.87, 2.87, 2.89, 2.89, 2.89, 2.89]}, "bader_charge_e": -0.61, "largest_move_of_a_film_atom_Å": 0.02, "it_and_its_neighbours_Å": "Ga 0.00 0.00 -3.97; Ta 0.00 0.00 -1.28; Ta 0.00 0.00 -6.66; Ta 0.00 2.71 -3.98; Ta 0.00 -2.71 -3.98; Al 2.15 1.36 -2.64; Al 2.15 -1.36 -2.64; Al -2.15 1.36 -2.64; Al -2.15 -1.36 -2.64; Al 2.15 1.36 -5.34; Al 2.15 -1.36 -5.34; Al -2.15 -1.36 -5.34; Al -2.15 1.36 -5.34"}}, {"site_under_the_outermost_atoms_Å": 5.3, "sublattice": "A", "the_guest_lies": "in the site", "formation_energy_eV": {"rev-vdW-DF2": -1.29, "RPBE": -0.92, "BEEF-vdW": -1.08, "r²SCAN+rVV10": -1.34, "range": "0.42 eV, 36% of their mean size", "signs": "agree"}, "in_rev-vdW-DF2": {"move_off_the_site_Å": 0.01, "height_over_the_clean_face's_outermost_atoms_Å": -5.35, "nearest_neighbours_Å": {"Al": [2.7, 2.71, 2.71, 2.72, 2.88, 2.88, 2.89, 2.9], "Ta": [2.86, 2.86, 2.88, 2.88]}, "bader_charge_e": -0.8, "largest_move_of_a_film_atom_Å": 0.02, "it_and_its_neighbours_Å": "Ga 0.00 0.00 -5.35; Al 0.00 0.00 -2.65; Al 0.00 2.71 -5.34; Al 0.00 -2.71 -5.34; Al 0.00 0.00 -8.07; Ta 2.14 1.36 -6.68; Ta -2.14 -1.36 -6.68; Al -2.15 1.36 -6.70; Al 2.15 -1.36 -6.70; Ta 2.14 -1.36 -3.98; Ta -2.14 1.36 -3.98; Al -2.15 -1.36 -3.97; Al 2.15 1.36 -3.97"}}], "run_times": ["rev-vdW-DF2 single points on a crystal at several volumes in VASP, 2 runs (1 to 4 atoms): 364 to 444 s each on 16 vCPUs (AMD EPYC).", "RPBE single points on a crystal at several volumes in VASP, 2 runs (1 to 4 atoms): 19 to 73 s each on 16 vCPUs (AMD EPYC).", "BEEF-vdW single points on a crystal at several volumes in VASP, 2 runs (1 to 4 atoms): 347 to 571 s each on 16 vCPUs (AMD EPYC).", "r²SCAN+rVV10 single points on a crystal at several volumes in VASP, 2 runs (1 to 4 atoms): 100 to 232 s each on 16 vCPUs (AMD EPYC).", "a search with the learned potential PET-MAD, 5 runs (54 atoms): 38 to 53 s each on 16 vCPUs (AMD EPYC).", "rev-vdW-DF2 relaxation of a slab in VASP, with the learned potential PET-MAD choosing the steps, 6 runs (54 atoms): 324 to 570 s each on 16 vCPUs (AMD EPYC, Intel Xeon).", "rev-vdW-DF2 single point on a slab in VASP, with Bader's charges by critic2, 5 runs (54 atoms): 358 to 429 s each on 16 vCPUs (AMD EPYC, Intel Xeon).", "RPBE, BEEF-vdW and r²SCAN+rVV10 single points on a slab in VASP, 5 runs (54 atoms): 1,558 to 2,678 s each on 16 vCPUs (AMD EPYC, Intel Xeon).", "rev-vdW-DF2 test for spin in VASP, 5 runs (54 atoms): 707 to 876 s each on 16 vCPUs (AMD EPYC).", "rev-vdW-DF2 relaxation of a molecule, and its single points in four functionals, in VASP, 2 runs (2 to 4 atoms): 132 to 321 s each on 16 vCPUs (AMD EPYC)."]}